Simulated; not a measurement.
{"material": "Y(0001) on SrF₂(111) (fluorite structure)", "family": "metal films on oxides and halides", "design": {"metal": "Y(0001)", "substrate": "SrF2(111)"}, "interface": "Y(0001) on SrF₂(111) (fluorite structure)", "metal_structure": "hcp", "model": "A clean film on a clean face, at 0 K. It is strained to a common cell with at least six of its atoms to a layer, and never to a smaller one or a multiple of that, even where the two lattices match, so it usually meets the face at many different sites. The work of adhesion is the work to part them, or twice the metal's surface energy if that is less. The contact angle follows from it by the Young–Dupré equation.", "method": "r²SCAN+rVV10 with PAW at 450 eV, in the DFT code. The learned potential PET-MAD searched for the face's reconstruction and the film's placing, and DFT relaxed the lowest that it found, with the ceramic's lower half held and the film's outer layers rigid. There is no dipole correction. Each material's crystal and surface energy, and an insulator's band edges, were calculated once beforehand, and aren't among this design's timed runs.", "check_against_measurements": {"summary": "The work of adhesion was compared with published wetting, mostly read at second hand (Harding 1970, Ogino 1973, Li 1992, Gladkikh 2015, and others). Nearly all is of liquid drops, whose works were divided by 0.78, the median ratio of the liquids' measured tensions to the calculated surface energies. On 46 pairs, changes were 0.73 J/m² off, against 0.84 for predicting none, but changes of substrate alone were no better than predicting none, and Fe, Co and Ni on silica came out about 1 J/m² too low. So the least change is supported only for a change of metal. A single contact angle, fitted to all pairs, does better, at 0.60. Pairs that reacted in the laboratory were left out, though some are allowed here, such as Ti on MgO. The angle was not scored, and the height and the barrier are unchecked. Three pairs that were found later, on Y₂O₃ and BaTiO₃, were missed by 0.4 to 0.6 J/m², and leave those figures nearly as they are. Only 16 of the listed crystals were compared, so the rest are unchecked, as are films of Sb, Bi and compounds.", "properties": {"work of adhesion": {"bar": "missed, with an error in a change of 0.73 J/m² where at most 0.45 was allowed, and 73% of signs right where 80% were needed", "least_change_taken_as_resolved": "0.8 J/m²"}}, "failed": {"a work of adhesion's change between two substrates": "an error in a change of 0.68 J/m², against a bar of 0.45 and 0.60 for predicting no change"}}, "work_of_adhesion_J_per_m2": 0.68, "work_to_part_J_per_m2": 0.68, "work_to_part_before_sides_relax_J_per_m2": 1.03, "work_to_part_by_PET_MAD_J_per_m2": 0.61, "given_back_as_sides_relax_J_per_m2": {"film": 0.23, "ceramic": 0.12}, "contact_angle_degrees": 116, "metal_surface_energy_J_per_m2": 1.21, "ceramic_surface_energy_mean_of_both_faces_J_per_m2": 0.53, "first_layer_above_highest_ceramic_atom_angstrom": 2.37, "first_layer_to_nearest_ceramic_atom": {"Y–F": {"least_angstrom": 2.33, "mean_angstrom": 2.72, "film_atoms": 9, "film_atoms_near_the_least": 7, "near_means_within_angstrom": 0.35}, "Y–Sr": {"least_angstrom": 3.66, "mean_angstrom": 3.82, "film_atoms": 9, "film_atoms_near_the_least": 8, "near_means_within_angstrom": 0.35}}, "in_the_top_angstrom_of_a_cell_of_the_bare_face": "1 F and 1 Sr", "area_angstrom2": 100.7, "film_principal_strains": [-0.0198, -0.0198], "angle_as_laid_between_film_shortest_in_plane_bond_and_face_shortest_repeat_degrees": 19.1, "k_mesh": [3, 3, 1], "electron_barrier_with_HSE06_edges_eV": 1.58, "ceramic_HSE06_gap_on_its_mesh_eV": 9.11, "barrier_range_over_the_middle_atoms_eV": 0.53, "barrier_definition": "The bulk's HSE06 conduction edge, lined up on the electrostatic potential at the slab's middle atoms, less the slab's r²SCAN+rVV10 Fermi level. The range is the span of those atoms' line-ups. That span is between single sites of a thin, relaxed slab, and isn't the mean's error. In 173 test designs the innermost atoms alone moved the mean by at most about 0.25 eV.", "bulk_HSE06_and_r2SCAN_edges_seconds_on_16_CPUs": 8, "structure_relaxed_by_PET_MAD": {"cell_angstrom": [[-10.188, 3.529, 0.0], [-8.151, -7.059, 0.0], [0.0, 0.0, 30.605]], "elements": ["F", "F", "F", "F", "F", "F", "F", "Sr", "Sr", "Sr", "Sr", "Sr", "Sr", "Sr", "F", "F", "F", "F", "F", "F", "F", "F", "F", "F", "F", "F", "F", "F", "Sr", "Sr", "Sr", "Sr", "Sr", "Sr", "Sr", "F", "F", "F", "F", "F", "F", "F", "F", "F", "F", "F", "F", "F", "F", "Sr", "Sr", "Sr", "Sr", "Sr", "Sr", "Sr", "F", "F", "F", "F", "F", "F", "F", "Y", "Y", "Y", "Y", "Y", "Y", "Y", "Y", "Y", "Y", "Y", "Y", "Y", "Y", "Y", "Y", "Y", "Y", "Y", "Y", "Y", "Y", "Y", "Y", "Y", "Y", "Y", "Y", "Y", "Y", "Y", "Y", "Y", "Y", "Y", "Y"], "positions_angstrom": [[-10.182, -1.177, 5.5], [-8.144, 2.352, 5.5], [-6.106, -1.177, 5.5], [-12.219, -4.706, 5.5], [-2.031, -1.177, 5.5], [-8.144, -4.706, 5.5], [-14.257, -1.177, 5.5], [-12.222, -2.353, 6.324], [-10.184, 1.176, 6.324], [-8.146, -2.353, 6.324], [-6.109, 1.176, 6.324], [-4.071, -2.353, 6.324], [-10.184, -5.882, 6.324], [-16.297, -2.353, 6.324], [-14.258, -3.529, 7.172], [-12.22, 0.001, 7.172], [-10.183, -3.529, 7.172], [-8.145, 0.001, 7.172], [-6.108, -3.529, 7.172], [-4.07, 0.001, 7.172], [-18.333, -3.529, 7.172], [-12.224, -2.354, 8.812], [-10.187, 1.176, 8.812], [-8.149, -2.354, 8.812], [-6.111, 1.176, 8.812], [-4.074, -2.354, 8.812], [-10.187, -5.883, 8.812], [-16.3, -2.354, 8.812], [-14.264, -3.529, 9.662], [-12.226, -0.0, 9.662], [-10.188, -3.529, 9.662], [-8.151, -0.0, 9.662], [-6.113, -3.529, 9.662], [-4.075, -0.0, 9.662], [0.0, 0.0, 9.662], [-10.183, -1.149, 10.609], [-8.124, 2.334, 10.614], [-6.134, -1.185, 10.613], [-12.216, -4.683, 10.558], [-2.058, -1.186, 10.556], [-8.132, -4.725, 10.556], [-14.266, -1.176, 10.633], [-14.244, -3.47, 12.332], [-12.28, -0.038, 12.336], [-10.1, -3.499, 12.235], [-8.14, -0.004, 12.313], [-6.077, -3.556, 12.314], [-4.131, 0.056, 12.239], [-10.194, 3.446, 12.234], [-10.142, -1.151, 13.062], [-8.145, 2.297, 13.069], [-6.144, -1.146, 13.075], [-12.142, -4.641, 12.978], [-2.12, -1.147, 12.982], [-8.13, -4.809, 12.981], [-14.295, -1.164, 13.141], [-11.9, -2.42, 14.175], [-10.46, 1.168, 14.053], [-7.954, -2.639, 14.105], [-5.941, 1.439, 14.096], [-4.165, -2.126, 14.109], [-10.183, -5.88, 13.967], [-16.429, -2.563, 14.108], [-16.83, -3.194, 16.373], [-14.186, -1.214, 17.009], [-19.253, -5.899, 16.309], [-13.725, -5.041, 16.346], [-11.109, -2.468, 16.396], [-16.249, -7.106, 16.821], [-20.315, -2.392, 16.323], [-17.725, 0.276, 16.328], [-22.762, -4.991, 16.372], [-17.539, -5.429, 19.352], [-14.844, -3.242, 19.391], [-12.093, -0.756, 19.387], [-14.129, -6.79, 19.351], [-11.534, -4.38, 19.242], [-8.858, -2.008, 19.357], [-20.922, -4.379, 19.249], [-18.264, -1.93, 19.249], [-15.617, 0.373, 19.395], [-16.904, -3.569, 22.263], [-14.187, -1.216, 22.263], [-19.621, -5.922, 22.263], [-13.508, -4.745, 22.263], [-10.791, -2.392, 22.263], [-16.225, -7.098, 22.263], [-20.3, -2.392, 22.263], [-17.583, -0.039, 22.263], [-23.017, -4.745, 22.263], [-17.583, -5.53, 25.105], [-14.866, -3.177, 25.105], [-12.15, -0.824, 25.105], [-14.187, -6.706, 25.105], [-11.47, -4.353, 25.105], [-8.754, -2.0, 25.105], [-20.979, -4.353, 25.105], [-18.262, -2.0, 25.105], [-15.546, 0.353, 25.105]]}, "structure_relaxed_by_DFT": {"cell_angstrom": [[-10.188, 3.529, 0.0], [-8.151, -7.059, 0.0], [0.0, 0.0, 30.605]], "elements": ["F", "F", "F", "F", "F", "F", "F", "Sr", "Sr", "Sr", "Sr", "Sr", "Sr", "Sr", "F", "F", "F", "F", "F", "F", "F", "F", "F", "F", "F", "F", "F", "F", "Sr", "Sr", "Sr", "Sr", "Sr", "Sr", "Sr", "F", "F", "F", "F", "F", "F", "F", "F", "F", "F", "F", "F", "F", "F", "Sr", "Sr", "Sr", "Sr", "Sr", "Sr", "Sr", "F", "F", "F", "F", "F", "F", "F", "Y", "Y", "Y", "Y", "Y", "Y", "Y", "Y", "Y", "Y", "Y", "Y", "Y", "Y", "Y", "Y", "Y", "Y", "Y", "Y", "Y", "Y", "Y", "Y", "Y", "Y", "Y", "Y", "Y", "Y", "Y", "Y", "Y", "Y", "Y", "Y"], "positions_angstrom": [[-10.182, -1.177, 5.5], [-8.144, 2.352, 5.5], [-6.106, -1.177, 5.5], [-12.219, -4.706, 5.5], [-2.031, -1.177, 5.5], [-8.144, -4.706, 5.5], [-14.257, -1.177, 5.5], [-12.222, -2.353, 6.324], [-10.184, 1.176, 6.324], [-8.146, -2.353, 6.324], [-6.109, 1.176, 6.324], [-4.071, -2.353, 6.324], [-10.184, -5.882, 6.324], [-16.297, -2.353, 6.324], [-14.258, -3.529, 7.172], [-12.22, 0.001, 7.172], [-10.183, -3.529, 7.172], [-8.145, 0.001, 7.172], [-6.108, -3.529, 7.172], [-4.07, 0.001, 7.172], [-18.333, -3.529, 7.172], [-12.224, -2.354, 8.812], [-10.187, 1.176, 8.812], [-8.149, -2.354, 8.812], [-6.111, 1.176, 8.812], [-4.074, -2.354, 8.812], [-10.187, -5.883, 8.812], [-16.3, -2.354, 8.812], [-14.264, -3.529, 9.662], [-12.226, 0.0, 9.662], [-10.188, -3.529, 9.662], [-8.151, 0.0, 9.662], [-6.113, -3.529, 9.662], [-4.075, 0.0, 9.662], [0.0, 0.0, 9.662], [-10.173, -1.16, 10.531], [-8.136, 2.335, 10.531], [-6.128, -1.177, 10.531], [-12.213, -4.689, 10.488], [-2.055, -1.177, 10.485], [-8.137, -4.724, 10.483], [-14.26, -1.177, 10.536], [-14.248, -3.463, 12.197], [-12.267, -0.044, 12.193], [-10.095, -3.512, 12.124], [-8.134, -0.005, 12.188], [-6.04, -3.565, 12.195], [-4.119, 0.058, 12.132], [-10.198, 3.447, 12.126], [-10.096, -1.172, 13.029], [-8.164, 2.277, 13.03], [-6.142, -1.119, 13.034], [-12.148, -4.63, 12.942], [-2.118, -1.165, 12.939], [-8.104, -4.803, 12.936], [-14.254, -1.176, 13.181], [-11.931, -2.385, 14.006], [-10.427, 1.144, 13.899], [-7.971, -2.577, 13.909], [-5.989, 1.421, 13.916], [-4.162, -2.137, 13.971], [-10.173, -5.882, 13.796], [-16.424, -2.562, 13.966], [-16.796, -3.091, 16.239], [-14.223, -1.195, 17.048], [-19.161, -5.866, 16.182], [-13.782, -5.148, 16.199], [-11.251, -2.436, 16.274], [-16.252, -7.084, 16.922], [-20.338, -2.368, 16.131], [-17.872, 0.4, 16.188], [-22.745, -5.07, 16.244], [-17.571, -5.414, 19.385], [-14.856, -3.278, 19.376], [-12.105, -0.719, 19.378], [-14.132, -6.785, 19.397], [-11.55, -4.375, 19.19], [-8.894, -2.01, 19.405], [-20.944, -4.368, 19.191], [-18.294, -1.921, 19.191], [-15.689, 0.388, 19.377], [-16.918, -3.561, 22.211], [-14.202, -1.209, 22.211], [-19.635, -5.914, 22.211], [-13.522, -4.738, 22.211], [-10.805, -2.385, 22.211], [-16.239, -7.091, 22.211], [-20.314, -2.385, 22.211], [-17.598, -0.032, 22.211], [-23.031, -4.738, 22.211], [-17.598, -5.522, 25.053], [-14.881, -3.169, 25.053], [-12.164, -0.816, 25.053], [-14.202, -6.699, 25.053], [-11.485, -4.346, 25.053], [-8.768, -1.993, 25.053], [-20.994, -4.346, 25.053], [-18.277, -1.993, 25.053], [-15.56, 0.36, 25.053]]}, "run_times": ["search of a film's placings with PET-MAD (99 atoms): 88 s on 16 vCPUs (AMD EPYC).", "r²SCAN+rVV10 relaxation of a slab, 5 runs (36 to 99 atoms): 33 to 277 s each on 16 vCPUs (AMD EPYC).", "r²SCAN+rVV10 levels of a slab (99 atoms): 140 s on 16 vCPUs (Intel Xeon)."]}